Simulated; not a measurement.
{"formula": "Mn5Ga2Si", "space_group": "I4/mmm", "property": "magnetic moments under pressure", "method": {"name": "r²SCAN, from cells of slightly less and more volume with the shape and atoms relaxed, at 0 K", "program": "dft", "known_error": "In our tests of r²SCAN on three strongly magnetic metals, the net moment's fall with pressure was within 12% of the measured one in two of them, but three times too small in YFe₂, and in 29 crystals whose d ln m/d ln V was 1 or more, another meta-GGA found no magnetic order in half, and typically differed by a factor of two in the rest."}, "notes": ["r²SCAN can give V, Cr or Mn moments that are too large, or that the real metal lacks, and may then make it far too soft. In one test, on ten metals in which a third or more of the atoms were of those elements and had at least 1 μB, three bulk moduli were 24 to 43% below the measured ones, and the rest within 18%.", "The remaining notes are on the crystal's structure and ground state.", "r²SCAN can give a metal moments that are too large, or that the real one lacks, and can choose the wrong order.", "r²SCAN's large moments on Mn made several metals' volumes over 5% too large in our tests."], "caution": "The crystal's structure or ground state is in some doubt; see the notes after the results.", "values": {"log_moment_slope_with_log_volume": 1.12, "hydrostatic_bulk_modulus_GPa": 126}, "structure": {"cell": {"a": 3.744, "c": 14.625}, "sites": [["Mn", "2a", 0, 0, 0], ["Mn", "8g", 0, 0.5, 0.1214], ["Ga", "4e", 0, 0, 0.2485], ["Si", "2b", 0, 0, 0.5]], "relaxed_in": "r²SCAN", "starting_structure": "a calculated one from the Alexandria database"}, "ground_state": {"method": "r²SCAN", "program": "dft", "energy_above_hull_meV_per_atom": 48, "magnetic_order": "ferrimagnetic", "kind_of_order_is_decided_in_this_method": false}, "notes_on_the_results": {"notes": ["With 2% less and more volume (steps of 0.02 in ln V), and the shape and atoms relaxed, in the same magnetic order, the pressure changes by +2.66 and −2.37 GPa, which is a bulk modulus of 126 GPa. Each 1% of volume changes a by 0.28% and c by 0.45%.", "The integral of the spin density's size, which is 1.91 μB per atom, changes by −2.22% when squeezed and by +2.27% when stretched, so d ln m/d ln V is 1.12. The net moment changes by −0.147 and +0.159 μB per formula unit.", "The remaining notes are on the crystal's structure and ground state.", "The magnetic order is undecided, since the lowest states are too close to rank with confidence."]}, "run_times": {"this_property": ["r²SCAN relaxation in a fixed cell, 7 runs (8 atoms, 1,125 k-points, spin-polarised): from 12 s (1 step) to 20 s (2 steps) on 16 vCPUs (AMD EPYC), summing to 1.8 min."]}}